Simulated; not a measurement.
{"formula": "Sr2TbRuO6", "space_group": "P2_1/c", "property": "Mössbauer parameters", "of": {"nucleus": "99Ru"}, "method": {"name": "r²SCAN", "program": "our DFT code", "known_error": "In our tests its isomer shifts missed 11 measured ones by 0.06 mm/s on average, of a range of 1.9."}, "notes": ["The parameters are for atoms at rest. Velocities are for the γ ray of 89.4 keV. The coupling is eQVzz, for the excited level's tabulated quadrupole moment Q of +231 mb (Stone, IAEA, INDC(NDS)-0833, 2021).", "The hyperfine field rests on the calculated magnetic order, leaves out its orbital and dipolar parts, which can be as large, and isn't given as a value. In our tests on two oxides, with parallel spins, it was 0.9 and 2.9 times the measured one.", "The isomer shift is against Ru metal, from the density at the nucleus by a straight line that is fitted to the measured shifts of 11 sites. Four of those are complex ions, which we calculated in salts of our own choice. We haven't compared this nucleus's calculated couplings with measured ones. Any hyperfine field from the 4f moments of Tb is left out.", "The gradients are those of the magnetic state, whose order, uneven filling of the orbitals or slight distortion can give a site a gradient or an asymmetry that the structure's symmetry forbids.", "The gradient at Ru depends on how its open d shell is filled, which spin–orbit coupling, left out here, can change. In our tests on four salts of Fe with nearly degenerate d orbitals, the splittings were mostly 1.6 to 3 times too large.", "Where the asymmetry is near 1, the signs and Vzz's axis say little.", "The remaining notes are on the crystal's structure and ground state.", "Tb is calculated as trivalent, with its 4f electrons held in the core, so their moment and levels are left out. Its PAW file is pslibrary's, regenerated with an added f projector that was set by agreement with VASP.", "Tb's filled 4f level can really lie above the anions' bands, and narrow the gap greatly.", "r²SCAN can choose the wrong magnetic order, or give one to a crystal that really has none."], "caution": "The crystal's structure or ground state is in some doubt; see the notes after the results.", "values": {"sites": {"Ru": {"isomer_shift_mm_per_s": 0.08, "quadrupole_coupling_mm_per_s": 0.04, "Vzz_1e21_V_per_m2": 0.56, "asymmetry": 0.84, "Vzz_axis": "at 81° to its shortest bond (to O)", "contact_hyperfine_field_T": null}}}, "structure": {"cell": {"a": 5.777, "b": 5.828, "c": 9.99, "beta": 124.94}, "sites": [["Sr", "4e", 0.259, 0.0357, 0.7507], ["Tb", "2a", 0, 0, 0], ["Ru", "2d", 0.5, 0, 0.5], ["O", "4e", 0.1931, 0.019, 0.2677], ["O", "4e", 0.2703, 0.698, 0.0386], ["O", "4e", 0.3459, 0.23, 0.0408]], "relaxed_in": "r²SCAN", "starting_structure": "a measured one from the Crystallography Open Database"}, "ground_state": {"method": "r²SCAN", "program": "our DFT code", "energy_above_hull_meV_per_atom": 0, "magnetic_order_without_4f_moments": "antiferromagnetic"}, "notes_on_the_results": {"notes": ["At Ru the calculation gives a contact hyperfine field of size 50.1 T.", "By Löwdin's projections, Ru's d orbitals hold 5.92 electrons, and dxy + dx²−y² − (dxz + dyz)/2 − dz² is 0.00, with z along the axis of Vzz. These counts move charge from anions to cations, so they compare only between sites with like neighbours, and to about 0.03 electron. A positive imbalance makes Vzz more positive, but uneven p orbitals, which aren't counted, often outweigh it.", "The remaining notes are on the crystal's structure and ground state.", "Without a U, the gap in r²SCAN of a compound with moments on an open d shell can be several times too narrow.", "The ground state leaves out spin–orbit coupling, which is strong on Ru, and can change or remove the moments, and with them the order and any gap."]}, "run_times": {"this_property": ["Our DFT code, r²SCAN single point with electric field gradients (20 atoms, 150 k-points, spin-polarised): 41 s on 16 vCPUs (AMD EPYC).", "Our DFT code, r²SCAN single point (20 atoms, 150 k-points, spin-polarised): 54 s on 16 vCPUs (AMD EPYC).", "Together these used 25 vCPU-minutes."]}}